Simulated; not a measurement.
{"formula": "BaFe3(CO3)4", "space_group": "R3", "property": "lattice thermal conductivity", "of": {"temperature_K": 300}, "method": {"name": "harmonic phonons by finite displacements in r²SCAN+U", "program": "Our DFT code for the forces and phonopy 4.13 for the interpolation, with our own scripts for the force constants and sums", "known_error": "In our tests of r²SCAN, 11 of 136 crystals with a measured structure had an imaginary mode, and in 7 crystals whose lowest mode was at 20i to 73i cm⁻¹, VASP's lay within 9 cm⁻¹ of it."}, "notes": ["Its magnetic state has less symmetry than its space group, as has any distortion that comes with it, which can split modes, and where it makes two kinds of one named point, the softer is listed.", "Wavevectors q are in the reciprocal axes of the conventional cell. After ≡ comes the shortest equivalent one.", "The remaining notes are on the crystal's structure and ground state.", "In our tests on oxides, the gap in r²SCAN with a U missed measured ones by 0.5 eV on average, and was about as often too wide as too narrow.", "r²SCAN+U can choose the wrong magnetic order, or give one to a crystal that really has none.", "With a U, an order of the d orbitals can distort a crystal far more than it really does."], "caution": "Some of these results are doubtful; see the notes after them.", "values": {"conductivity_W_per_m_K": null}, "structure": {"cell": {"a": 9.743, "c": 8.266}, "sites": [["Ba", "3a", 0, 0, 0], ["Fe", "9b", 0.0087, 0.55, 0.0281], ["C", "3a", 0, 0, 0.5325], ["C", "9b", 0.1227, 0.3401, 0.8643], ["O", "9b", 0.0033, 0.1936, 0.2234], ["O", "9b", 0.0121, 0.5918, 0.5425], ["O", "9b", 0.1135, 0.4362, 0.4961], ["O", "9b", 0.1335, 0.1318, 0.5331]], "relaxed_in": "r²SCAN+U (U = 2.5 eV on Fe)", "starting_structure": "a calculated one from the Alexandria database"}, "ground_state": {"method": "r²SCAN+U", "program": "our DFT code", "energy_above_hull_meV_per_atom": 46, "magnetic_order": "antiferromagnetic"}, "notes_on_the_results": {"notes": ["No conductivity was calculated, since the Boltzmann equation needs every phonon to be real.", "There are imaginary modes at 7 of the 8 wavevectors that were calculated. The lowest calculated mode is 185i cm⁻¹ at q = (0, 1/2, 1) ≡ (1/2, 1/2, 0). It has 80% of its kinetic energy on O and 12% on C. O moves furthest. So the crystal would distort at 0 K, unless zero-point motion prevents it. Heat can make such a structure stable, which harmonic phonons can't show.", "Its d or f orbitals are ordered, and how its modes split depends on which of their states the search found.", "The remaining notes are on the crystal's structure and ground state.", "The crystal's relaxation began in space group R32 with 20 atoms in the primitive cell, and didn't keep that symmetry."]}, "run_times": {"this_property": ["Our DFT code, r²SCAN+U single point, 541 runs (spin-polarised): from 54 s (40 atoms, 64 k-points) to 5.2 min (80 atoms, 32 k-points) on 16 vCPUs (AMD EPYC), summing to 23 h.", "Our DFT code, PBEsol+U single point, 3 runs (40 atoms, spin-polarised): from 21 s (24 k-points) to 63 s (80 k-points) on 16 vCPUs (AMD EPYC), summing to 1.9 min.", "Our DFT code, PBEsol+U search for the lowest filling of the orbitals (40 atoms, 8 k-points, spin-polarised, light settings): 3.1 min on 4 vCPUs (AMD EPYC).", "Our DFT code, PBEsol+U relaxation (40 atoms, 24 k-points, spin-polarised, 6 steps): 57 s on 16 vCPUs (AMD EPYC).", "Our DFT code, PBEsol+U single point with band energies, 2 runs (40 atoms, 80 k-points, spin-polarised): 74 s (bands at 26 k-points) and 2.3 min (bands at 117 k-points) on 16 vCPUs (AMD EPYC).", "Our DFT code, PBEsol+U DFPT permittivity and Born charges with their ground state (40 atoms, 48 k-points, spin-polarised): 43 min on 16 vCPUs (AMD EPYC).", "phonopy, phonon spectrum and thermal properties from given force constants (20 atoms): 10 s on 4 vCPUs (AMD EPYC).", "phonopy, phonon density of states from given force constants (20 atoms): 5 s on 4 vCPUs (AMD EPYC).", "Together these used 383 vCPU-hours."]}}